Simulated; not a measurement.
{"formula": "Sc3Al5O12", "space_group": "Ia-3d", "property": "elastic stiffness", "method": {"name": "r²SCAN, from the stresses under strains of about 1% with the atoms relaxed, at 0 K", "program": "dft", "known_error": "In our tests of r²SCAN on semiconductors and insulators without moments, the bulk modulus was typically 6% from the measured one (167 crystals), and the shear modulus 4%, mostly too high (57)."}, "notes": ["The constants are the independent ones, in Voigt's notation.", "The first three moduli are a polycrystal's, as Hill's means of Reuss's and Voigt's bounds, and they give the sound speeds and the Debye temperature. The hydrostatic bulk modulus is a single crystal's, in the limit of zero pressure. The minimum conductivity is Cahill's estimate of what vibrations alone would carry in the same solid fully disordered, at high temperature, and isn't the crystal's.", "An elastically stable crystal can still have unstable vibrations.", "The remaining notes are on the crystal's structure and ground state.", "The gap in r²SCAN is typically 20 to 30% too narrow, by our tests."], "structure": {"cell": {"a": 11.671}, "sites": [["Sc", "24c", 0.125, 0, 0.25], ["Al", "16a", 0, 0, 0], ["Al", "24d", 0.375, 0, 0.25], ["O", "96h", 0.0273, 0.0547, 0.6508]], "relaxed_in": "r²SCAN", "starting_structure": "a calculated one from the Alexandria database"}, "values": {"bulk_modulus_GPa": 194, "shear_modulus_GPa": 112, "young_modulus_GPa": 282, "poisson_ratio": 0.26, "elastically_stable": true, "elastic_constants_GPa": {"C11": 330, "C12": 126, "C44": 119}, "density_g_per_cm3": 3.86, "hydrostatic_bulk_modulus_GPa": 194, "bulk_modulus_bounds_GPa": [194, 194], "shear_modulus_bounds_GPa": [112, 112], "universal_anisotropy_index": 0.03, "bulk_over_shear_modulus": 1.73, "young_moduli_along_x_y_z_GPa": [261, 261, 261], "linear_compressibilities_along_x_y_z_per_TPa": [1.72, 1.72, 1.72], "longitudinal_sound_speed_km_per_s": 9.43, "transverse_sound_speed_km_per_s": 5.39, "mean_sound_speed_km_per_s": 5.99, "debye_temperature_K": 829, "minimum_lattice_thermal_conductivity_W_per_m_K": 2.4}, "ground_state": {"method": "r²SCAN", "program": "dft", "energy_above_hull_meV_per_atom": 27, "magnetic_order": "none"}, "run_times": {"this_property": ["r²SCAN relaxation in a fixed cell for the elastic constants, 3 runs (80 atoms, 3×3×3 k-mesh): from 23 s (1 step) to 4.5 min (5 steps) on 4 vCPUs, summing to 6.5 min."]}}